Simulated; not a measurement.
{"formula": "Ni2FeTi3(PO4)6", "space_group": "R3", "property": "band gap and magnetic moments under pressure", "method": {"name": "r²SCAN+U (U = 2.4 eV on Ni, 2.5 eV on Fe and 1.4 eV on Ti), from cells of slightly less and more volume with the shape and atoms relaxed, at 0 K", "program": "dft", "known_error": "In our tests of r²SCAN on nine mostly stiff crystals without moments, the gap's dE/d ln V was on average 1.0 eV from the measured one and its dE/dP 7 meV per GPa, though a soft crystal's error per GPa can be many times that, and those tests say nothing of a magnet's slopes."}, "notes": ["The remaining notes are on the crystal's structure and ground state.", "In our tests on oxides, the gap in r²SCAN with a U missed measured ones by 0.5 eV on average, and was about as often too wide as too narrow.", "r²SCAN+U can choose the wrong magnetic order, or give one to a crystal that really has none."], "caution": "Some of these results are doubtful; see the notes after them.", "structure": {"cell": {"a": 8.585, "c": 20.323}, "sites": [["Ni", "3a", 0, 0, 0.0002], ["Ni", "3a", 0, 0, 0.4978], ["Fe", "3a", 0, 0, 0.1402], ["Ti", "3a", 0, 0, 0.3507], ["Ti", "3a", 0, 0, 0.642], ["Ti", "3a", 0, 0, 0.8547], ["P", "9b", 0.0352, 0.3672, 0.9115], ["P", "9b", 0.0406, 0.6712, 0.4137], ["O", "9b", 0.0008, 0.8093, 0.8089], ["O", "9b", 0.0058, 0.1925, 0.3054], ["O", "9b", 0.0172, 0.1798, 0.9233], ["O", "9b", 0.0184, 0.8384, 0.4222], ["O", "9b", 0.1244, 0.4539, 0.8486], ["O", "9b", 0.1636, 0.6978, 0.3549], ["O", "9b", 0.1629, 0.6912, 0.7342], ["O", "9b", 0.1631, 0.4925, 0.2418]], "relaxed_in": "r²SCAN+U (U = 2.4 eV on Ni, 2.5 eV on Fe and 1.4 eV on Ti)", "starting_structure": "a calculated one from the Materials Project"}, "values": {"gap_slope_with_pressure_meV_per_GPa": null, "gap_slope_with_log_volume_eV": null, "least_direct_gap_slope_with_log_volume_eV": null, "log_moment_slope_with_log_volume": 0.05, "hydrostatic_bulk_modulus_GPa": 138}, "ground_state": {"method": "r²SCAN+U", "program": "dft", "energy_above_hull_meV_per_atom": 29, "band_gap_eV": 0.46, "magnetic_order": "ferrimagnetic", "kind_of_order_is_decided_in_this_method": false}, "notes_on_the_results": {"notes": ["With 2% less and more volume (steps of 0.02 in ln V), and the shape and atoms relaxed, in the same magnetic order, the pressure changes by +2.85 and −2.65 GPa, which is a bulk modulus of 138 GPa. Each 1% of volume changes a by 0.27% and c by 0.46%.", "The r²SCAN+U gap changes by +9 meV when squeezed and by +4 meV when stretched. Those make no single slope. The squeezed side alone gives a dE/d ln V of −0.44 eV and the stretched side 0.21, and neither counts as a result.", "The least direct gap changes by +8 meV when squeezed and by +4 meV when stretched. Those make no single slope. The squeezed side alone gives a dE/d ln V of −0.40 eV and the stretched side 0.18, and neither counts as a result.", "The integral of the spin density's size, which is 0.23 μB per atom, changes by −0.16% when squeezed and by +0.04% when stretched, so d ln m/d ln V is 0.05.", "The remaining notes are on the crystal's structure and ground state.", "The magnetic order is undecided, since the lowest states are too close to rank with confidence."]}, "run_times": {"this_property": ["r²SCAN+U relaxation in a fixed cell, 5 runs (36 atoms, 98 k-points, spin-polarised): from 74 s (4 steps) to 2.6 min (6 steps) on 16 vCPUs (AMD EPYC), summing to 9.5 min.", "r²SCAN+U single point with band energies, 3 runs (36 atoms, 98 k-points, bands at 32 k-points, spin-polarised): 52 to 67 s each on 16 vCPUs (AMD EPYC), summing to 3.0 min.", "Together these used 3.3 vCPU-hours."]}}